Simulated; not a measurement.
{"formula": "Zr2Mn3Sn", "space_group": "P6_3/mmc", "property": "electric field gradients and quadrupole couplings", "method": {"name": "r²SCAN", "program": "dft", "known_error": "In our tests on 74 crystals, none a known magnet or with a U, 83 quadrupole couplings lay typically 10% from the measured ones, but small ones can be far off, and in four salts with nearly degenerate d orbitals Fe's Mössbauer splittings were mostly 1.6 to 3 times too large."}, "notes": ["The gradients are for atoms at rest. Vzz is the tensor's principal value of largest size. A coupling is the size of eQVzz/h, for the isotope's tabulated quadrupole moment Q (Stone, IAEA, INDC(NDS)-0833, 2021).", "Spin–orbit coupling is left out, which can move the gradients at and beside Sn. In our tests it moved some heavy elements' by next to nothing, and Bi's in Bi₂Se₃ by over half.", "The remaining notes are on the crystal's structure and ground state.", "r²SCAN can give a metal moments that are too large, or that the real one lacks, and can choose the wrong order.", "r²SCAN's large moments on Mn made several metals' volumes over 5% too large in our tests."], "caution": "Some of these results are doubtful; see the notes after them.", "structure": {"cell": {"a": 5.441, "c": 8.61}, "sites": [["Zr", "4f", "1/3", "2/3", 0.0549], ["Mn", "6h", 0.8244, 0.6488, 0.25], ["Sn", "2a", 0, 0, 0]], "relaxed_in": "r²SCAN", "starting_structure": "a guess, made by putting other elements into a known structure and scaling its cell"}, "values": {"sites": {"Zr": {"Vzz_1e21_V_per_m2": -4.73, "asymmetry": 0.18, "isotope": "91Zr", "quadrupole_coupling_size_MHz": 20.1, "highest_NQR_line_MHz": 6.0}, "Mn": {"Vzz_1e21_V_per_m2": -2.59, "asymmetry": 0.58, "Vzz_axis": "at right angles to c", "isotope": "55Mn", "quadrupole_coupling_size_MHz": 20.7, "highest_NQR_line_MHz": 5.86}, "Sn": {"Vzz_1e21_V_per_m2": -4.12, "asymmetry": 0.25}}}, "ground_state": {"method": "r²SCAN", "program": "dft", "energy_above_hull_meV_per_atom": 18, "magnetic_order": "antiferromagnetic"}, "notes_on_the_results": {"notes": ["By Löwdin's projections, Mn's d orbitals hold 5.64 electrons, and dxy + dx²−y² − (dxz + dyz)/2 − dz² is −0.09, with z along the axis of Vzz. These counts move charge from anions to cations, so they compare only between sites with like neighbours, and to about 0.03 electron. A positive imbalance makes Vzz more positive, but uneven p orbitals, which aren't counted, often outweigh it.", "At Zr and Sn, a coarser mesh of k-points may change the gradient by up to a quarter, or by 0.04 × 10²¹ V/m² where it is small.", "The gradients are those of the magnetic state, whose order, uneven filling of the orbitals or slight distortion can give a site a gradient or an asymmetry that the structure's symmetry forbids. Where it makes a site's atoms differ, the largest is given. Vzz runs from −2.59 to −2.35 at Mn. An NQR line leaves out the hyperfine field of that order, which would split it.", "The remaining notes are on the crystal's structure and ground state.", "In its magnetic order, a distortion shifts atoms by up to 0.04 Å, which is averaged out in the structure that is given."]}, "run_times": {"this_property": ["r²SCAN single point with electric field gradients, 2 runs (24 atoms, spin-polarised): 49 s (224 k-points) and 1.8 min (450 k-points) on 16 vCPUs.", "r²SCAN single point (24 atoms, 224 k-points, spin-polarised): 69 s on 16 vCPUs (AMD EPYC).", "Together these used 60 vCPU-minutes."]}}